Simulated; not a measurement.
{"formula": "CaMgCu4", "space_group": "F-43m", "property": "orbital make-up of the electronic states", "method": {"name": "r²SCAN, with Löwdin's projections of the states", "program": "our DFT code", "known_error": "In our tests on 61 crystals, our DFT code and VASP agreed within 0.05 eV on a centre and 1 point on a share nine times in ten, but another choice of orbitals often changes a share by 10 to 60% of itself, and typically moves a centre by 0.1 eV, or by 0.3 for an early metal's d and 0.7 for a metal's p."}, "notes": ["Our DFT code projects the states on free atoms' orbitals, made orthogonal by Löwdin's method, and our own script averages over energy, so counts and shares are approximate.", "A shell's centre is the mean energy of the middle 80% of its filled states, over all its element's atoms, and its marks are the means around their 10% and 90% points. Its count includes its share of the bonds, so a formally empty shell has one too.", "Energies are from the Fermi level, and states are counted down to −12 eV. A shell may have gaps between its marks, so its centre is a mean and needn't be a level. Weight in a distant band can pull a mark far out, and the centre too.", "Densities of states are of both spins, and are converged to about 5%, except beside narrow peaks and in dips. Those at the Fermi level are averaged over about 0.1 eV, so beside a steep edge they take in its tail.", "The empty d shell of Ca is projected on for the shares, and not for the counts.", "The d shell of Ca is wide enough to take in part of the neighbours' states, so its weight at the Fermi level can be too high."], "caution": "Some of these results are doubtful; see the notes after them.", "values": {"filled_shells": {"Cu 3d": {"electrons_per_atom": 9.8, "centre_eV": -3.06, "lower_mark_eV": -4.1, "upper_mark_eV": -2.1}}, "states_at_the_fermi_level_per_eV_per_atom": 0.55, "mean_states_per_eV_per_atom_in_ranges_from_the_fermi_level": {"−1.5 to 0 eV": 0.36, "−0.3 to 0 eV": 0.53, "0 to 0.3 eV": 0.45, "0 to 1.5 eV": 0.31}, "shares_at_the_fermi_level_percent": {"Ca 3d": 26, "Cu 3d": 17, "the rest": 57}, "states_at_the_fermi_level_per_eV_per_atom_of_its_element": {"Ca 3d": 0.85, "Cu 3d": 0.14}}, "structure": {"cell": {"a": 7.185}, "sites": [["Ca", "4a", 0, 0, 0], ["Mg", "4c", 0.25, 0.25, 0.25], ["Cu", "16e", 0.6239, 0.6239, 0.6239]], "relaxed_in": "r²SCAN", "starting_structure": "a calculated one, made by putting other elements into a structure from the Materials Project or the Crystallography Open Database and relaxing it with the learned potential PET-OMat"}, "ground_state": {"method": "r²SCAN", "program": "our DFT code", "energy_above_hull_meV_per_atom": 0, "magnetic_order": "none"}, "notes_on_the_results": {"notes": ["Within 1.5 eV of the Fermi level the density of states, per eV and atom and averaged over about 0.1 eV, is highest (0.56) at −0.05 eV. It stays above half of that from −0.78 to +0.62 eV. Within 1.5 eV of the Fermi level it is lowest (0.13) at +1.00 eV.", "The rest of the states lies in shells that aren't named, such as most elements' outer s, or in no orbital, as between the atoms. At the Fermi level it is so large that the named shells are a poor description. Most metals' empty p shells aren't projected on, so their neighbours' counts and shares take in part of that weight."]}, "run_times": {"this_property": ["Our DFT code, r²SCAN single point with density of states, 2 runs (6 atoms, 9×9×9 k-mesh, 16×16×16 k-mesh for the density of states): 26 s each on 4 vCPUs (AMD EPYC).", "Of these, the runs added for the analysis of the shells (methods run: r²SCAN) used 1.7 vCPU-minutes.", "Of these, the runs added for the analysis of the Fermi level (methods run: r²SCAN) used 1.7 vCPU-minutes.", "A calculation may also rest on runs that weren't added for it."]}}